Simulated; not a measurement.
{"formula": "Mg(OH)2", "space_group": "P-3m1", "property": "the electronic and static permittivities, Born charges and optical vibrations at Γ", "method": {"name": "the dielectric response, starting from the crystal as relaxed in HSE06", "program": "our DFT code", "run_in": "HSE06", "as_run": ["Our DFT code calculated the response to a field and the vibrations at Γ by perturbation theory in HSE06, for the relaxed crystal."], "by_quantity": ["birefringence: HSE06, of the electrons alone, at long wavelengths; in size", "refractive index: HSE06, of the electrons alone, at long wavelengths"], "in_general": "Perturbation theory gives the electronic permittivity and, except in most magnets, the Born charges. Where it can't take the ground state's functional, another stands in. Harmonic vibrations give the ions' part. Against measurements, r²SCAN's electronic permittivity was typically 5% off (HSE06's 2%), at worst 31% high or 66% low, and the top frequency 3%. Across 120 crystals, r²SCAN's static permittivity was typically 4% off below 20, and 21% above. Our DFT code gives the electrons' response and force constants. A repeat uses VASP. Our own scripts take slopes where runs give only forces or Berry phases, impose symmetry and sum rules, find the modes, and apply Gonze and Lee's formulas."}, "notes": ["Our DFT code calculated the response to a field and the vibrations at Γ by perturbation theory in HSE06, for the relaxed crystal."], "values": {"electronic_permittivity": 2.41, "static_permittivity": 6.5, "refractive_index": 1.552, "birefringence": 0.009, "lowest_optical_vibration_at_Γ_in_cm⁻¹": 278, "highest_vibration_at_Γ_without_the_longitudinal_shift_in_cm⁻¹": 3907, "highest_vibration_at_Γ_with_the_longitudinal_shift_in_cm⁻¹": 3922}, "structure": {"cell": {"a": 3.15, "c": 4.797}, "sites": [["Mg", "1a", 0, 0, 0], ["O", "2d", "1/3", "2/3", 0.2157], ["H", "2d", "1/3", "2/3", 0.4151]], "relaxed_in": "HSE06", "starting_structure": "a measured one from the Crystallography Open Database"}, "notes_on_the_results": {"notes": ["Electronic permittivity ε∞, with the ions held: 2.40 in the plane of a and b and 2.43 along c, with a mean of 2.41. Well below the gap and above the vibrations, the mean gives a refractive index of 1.552, and the birefringence is 0.009, with the higher index for a field along c.", "Born charges in e, as means over directions: Mg +2.02, O −1.38, H +0.37.", "Static permittivity, with the ions free and the cell held: 7.93 in the plane of a and b and 3.77 along c, with a mean of 6.54. Of the 4.13 that the ions add to the mean, 2.24 comes from the vibration at 435 cm⁻¹ (kinetic energy 91% H), 1.45 from that at 364 cm⁻¹ (58% Mg and 36% O) and 0.44 from that at 491 cm⁻¹ (58% Mg and 40% O). The polar vibrations' mean frequency, weighted by what each adds and taken over inverse squares, is 410 cm⁻¹.", "Optical vibrations at Γ, without the longitudinal shift, in cm⁻¹: 278 (×2), 364* (×2), 435* (×2), 452, 491*, 790 (×2), 3871, 3907*. Those marked * are infrared-active. The lowest one's kinetic energy is 99% O, and the highest one's 94% H. With the field that a long polar wave brings, the highest frequency in any direction is 3922 cm⁻¹."]}, "run_times": {"this_calculation": ["Our DFT code, HSE06 DFPT Γ-point phonons with their ground state (5 atoms, 245 k-points): 47 s on 16 vCPUs (Intel Xeon).", "Our DFT code, HSE06 single point (5 atoms, 75 k-points): 3 s on 16 vCPUs (Intel Xeon).", "Our DFT code, HSE06 DFPT permittivity and Born charges with their ground state (5 atoms, 75 k-points, 144-point k-mesh for the field's response in a reduced basis, 48-point k-mesh for the exact exchange in that response): 2.6 min on 16 vCPUs (Intel Xeon).", "Together these used 55 vCPU-minutes."]}}